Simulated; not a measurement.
{"formula": "MgFe2O4", "space_group": "Cmcm", "property": "electronic permittivity and Born charges", "method": {"name": "HSE06 perturbation theory, with the ions held, on the structure from r²SCAN+U (U = 2.5 eV on Fe), in its magnetic order", "program": "dft", "known_error": "In our tests of HSE06 on 15 magnetic insulators, beside four in which it gave no value or didn't finish, the electronic permittivity was typically 6% from the measured one, and no crystal's mean error was much over 10%, except in two compounds of Eu, whose values were 20 and 51% too high."}, "notes": ["The indices and the reflectance, at normal incidence, hold well below the gap and above the vibrations, and the polarisability is by Clausius and Mossotti's relation. A single permittivity is a mean over directions, and the single index and the reflectance follow from the mean electronic permittivity. The principal indices are listed lowest first, and the birefringence is their spread.", "Tensors have x along a and y in the plane of a and b, and a Born tensor is that of the atom at its site's listed position, with a row for each direction of the field. An element's sites are numbered in the structure's order.", "The structure's stability wasn't tested in HSE06.", "The remaining notes are on the crystal's structure and ground state.", "In our tests on oxides, the gap in r²SCAN with a U missed measured ones by 0.5 eV on average, and was about as often too wide as too narrow.", "r²SCAN+U can choose the wrong magnetic order, or give one to a crystal that really has none."], "values": {"electronic_permittivity": 5.12, "refractive_index": 2.26, "principal_refractive_indices": [2.246, 2.251, 2.293], "birefringence": 0.047, "reflectance_below_the_gap": 0.15, "electronic_polarisability_Å3_per_formula_unit": 9.44, "electronic_permittivity_tensor": [[5.26, 0, 0], [0, 5.07, 0], [0, 0, 5.04]], "born_charges_e": [{"site": "Mg", "mean": 2.39, "tensor": [[2.19, 0, 0], [0, 2.53, 0], [0, 0, 2.47]]}, {"site": "Fe", "mean": 3.7, "tensor": [[4.07, 0, 0], [0, 3.55, 0.39], [0, 0.56, 3.49]]}, {"site": "O1", "mean": -2.65, "tensor": [[-3.34, 0, 0], [0, -2.73, 0.66], [0, 0.69, -1.87]]}, {"site": "O2", "mean": -2.4, "tensor": [[-1.55, 0, 0], [0, -2.08, 0], [0, 0, -3.56]]}, {"site": "O3", "mean": -2.38, "tensor": [[-2.72, 0, 0], [0, -2.41, 0.22], [0, 0.05, -2.01]]}]}, "measured": ["Measured on MgFe2O4 (spinel, Fd-3m): refractive index 2.38 (at 589 nm).", "Measured on MgFe2O4 (spinel, Fd-3m): refractive index 2.35 (at 589 nm).", "Measured on MgFe2O4 (magnesioferrite, Fd-3m): refractive index 2.38 (approximate, artificial)."], "structure": {"cell": {"a": 2.89, "b": 9.626, "c": 9.823}, "sites": [["Mg", "4c", 0, 0.1142, 0.25], ["Fe", "8f", 0, 0.368, 0.0754], ["O", "4a", 0, 0, 0], ["O", "4c", 0, 0.4627, 0.25], ["O", "8f", 0, 0.2735, 0.6158]], "relaxed_in": "r²SCAN+U (U = 2.5 eV on Fe)", "starting_structure": "a calculated one from the Open Quantum Materials Database"}, "ground_state": {"method": "r²SCAN+U", "program": "dft", "energy_above_hull_meV_per_atom": 100, "magnetic_order": "antiferromagnetic"}, "notes_on_the_results": {"notes": ["The remaining notes are on the crystal's structure and ground state.", "The crystal lies 100 meV per atom above another structure of this formula, one from the Materials Project in space group P4_122."]}, "run_times": {"this_property": ["HSE06 single point (28 atoms, 20 k-points, spin-polarised): 41 s on 16 vCPUs (AMD EPYC).", "HSE06 DFPT permittivity and Born charges with their ground state (28 atoms, 20 k-points, spin-polarised): 28 min on 32 vCPUs (AMD EPYC).", "Together these used 15 vCPU-hours."]}}